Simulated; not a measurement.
{"formula": "Nd4Os6O19", "space_group": "I23", "property": "magnetic ground state among collinear orders", "method": {"name": "r²SCAN", "program": "our DFT code", "known_error": "On insulators without a U in our tests, it told rightly whether a magnet has a net moment or is an antiferromagnet in 124 of 135, missed measured ordered moments by 0.4 μB on average, and gave an order to 9 of 22 that really have none. Its competing phases and elements may have used any of our builds. Put on one zero, their energies agreed within 0.13 meV per atom in nine of ten, but about one magnetic run in fifty ended in another state."}, "notes": ["The moments are spins alone, and a site's is that within a sphere whose radius is about 0.4 of its atom's shortest bond. That holds only a third to three quarters of a 4d or 5d ion's spin.", "A label such as O2 counts that element's sites, in the structure's order.", "The values with spin–orbit coupling rest on a further run, with no atom moved and the spins started along c. All the others leave it out. That run, and the one without it on the same k-points, are VASP's in r²SCAN, since our DFT code can't add it with our PAW files that hold 4f electrons in the core. VASP's hold them there too.", "Nd is calculated as trivalent, with its 4f electrons held in the core, so their moment and levels are left out. Its PAW file is pslibrary's, regenerated with an added f projector that was set by agreement with VASP.", "The ground state's band edges weren't searched for again with spin–orbit coupling, so its gap with that may be too wide. The ground state's two gaps alone don't show whether spin–orbit coupling has inverted the bands.", "The ground state's values with spin–orbit coupling are our DFT code's without it, plus the changes that VASP finds in r²SCAN, since our DFT code can't add it with our PAW files that hold 4f electrons in the core.", "The magnetic orders were compared without spin–orbit coupling, which is strong on Os, and can change which is lowest."], "caution": "Some of these results are doubtful; see the notes after them.", "structure": {"cell": {"a": 8.961}, "sites": [["Nd", "8c", 0.1581, 0.1581, 0.1581], ["Os", "12e", 0.3644, 0.5, 0], ["O", "2a", 0, 0, 0], ["O", "12d", 0.3211, 0, 0], ["O", "24f", 0.0267, 0.3406, 0.7179]], "relaxed_in": "r²SCAN", "starting_structure": "a measured one from the Crystallography Open Database"}, "values": {"magnetic_order_without_4f_moments": "ferrimagnetic", "kind_of_order_is_decided_in_this_method": false, "net_moment_without_4f_moments_μB_per_formula_unit": 2.0, "magnetisation_without_4f_moments_T": 0.065, "site_moments_without_4f_moments_μB": {"Os": [0.64, 0.5, -0.61], "O2": [0.04, -0.03], "O3": [0.08, 0.01, -0.04]}, "with_spin_orbit": {"sizes_of_spin_moments_without_4f_moments_μB": {"Os": {"from": 0.46, "to": 0.6}}, "net_spin_moment_without_4f_moments_μB_per_formula_unit": 1.75}, "without_it_on_the_same_k_points": {"sizes_of_spin_moments_without_4f_moments_μB": {"Os": {"from": 0.5, "to": 0.65}}, "net_spin_moment_without_4f_moments_μB_per_formula_unit": 2.0}, "list_of_orders": [{"order": "spins opposed in none of the Os–Os pairs at 2.43 Å, 1/3 at 3.47 Å and none at 6.51 Å", "energy_meV_per_magnetic_atom": -6.8}, {"order": "the ground state's order (spins opposed in none of the Os–Os pairs at 2.43 Å, 2/3 at 3.47 Å and none at 6.51 Å)", "energy_meV_per_magnetic_atom": -6.0}, {"order": "parallel spins", "energy_meV_per_magnetic_atom": 0}, {"order": "spins opposed in 1/3 of the Os–Os pairs at 2.43 Å, 1/3 at 3.47 Å and 1/3 at 6.51 Å", "energy_meV_per_magnetic_atom": 3.0}, {"order": "spins opposed in all of the Os–Os pairs at 2.43 Å, half at 3.47 Å and 1/3 at 6.51 Å", "energy_meV_per_magnetic_atom": 28}]}, "ground_state": {"method": "r²SCAN", "program": "our DFT code", "energy_above_hull_meV_per_atom": 2}, "notes_on_the_results": {"notes": ["By their coarse meshes of k-points, the list's energies can be several meV off.", "The magnetic order is undecided, since the lowest states are too close to rank with confidence. One of them has opposed spins and no net moment, and the values are for another. Spins are parallel out to 2.43 Å, and opposed in 2/3 of the Os–Os pairs at 3.48 Å.", "This is the lowest state found from 12 collinear starts. The list's distances and energies, per Os, are from rougher runs with fewer k-points, on the structure relaxed from parallel spins. With the two compared states relaxed and with the full k-points, this state lies 13.3 meV per Os below parallel spins. The order that is lowest in the list has no final run to set against this one, so the pattern of the opposed spins is in doubt. The list leaves out further states, from +14.1 up.", "In its magnetic order, a distortion shifts atoms by up to 0.02 Å, which is averaged out in the structure that is given.", "Without a U, the gap in r²SCAN of a compound with moments on an open d shell can be several times too narrow."]}}